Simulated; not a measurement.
{"formula": "HfZrCu3", "space_group": "Cmcm", "property": "electric field gradients and quadrupole couplings", "method": {"name": "r²SCAN", "program": "dft", "known_error": "In our tests on 74 crystals, none a known magnet or with a U, 83 quadrupole couplings lay typically 10% from the measured ones, but small ones can be far off, and in four salts with nearly degenerate d orbitals Fe's Mössbauer splittings were mostly 1.6 to 3 times too large."}, "notes": ["The gradients are for atoms at rest. Vzz is the tensor's principal value of largest size. A coupling is the size of eQVzz/h, for the isotope's tabulated quadrupole moment Q (Stone, IAEA, INDC(NDS)-0833, 2021). A site's number counts its element's sites in the structure's order.", "Spin–orbit coupling is left out, which can move the gradients at and beside Hf. In our tests it moved some heavy elements' by next to nothing, and Bi's in Bi₂Se₃ by over half.", "The gradients are those of the magnetic state, whose order, uneven filling of the orbitals or slight distortion can give a site a gradient or an asymmetry that the structure's symmetry forbids. Where it makes a site's atoms differ, the largest is given. An NQR line leaves out the hyperfine field of that order, which would split it."], "caution": "Some of these results are doubtful; see the notes after them.", "values": {"sites": {"Hf": {"Vzz_1e21_V_per_m2": -4.78, "asymmetry": 0.7, "isotope": "177Hf", "quadrupole_coupling_size_MHz": 389, "highest_NQR_line_MHz": 79.1}, "Zr": {"Vzz_1e21_V_per_m2": 2.97, "asymmetry": 0.33, "isotope": "91Zr", "quadrupole_coupling_size_MHz": 12.7, "highest_NQR_line_MHz": 3.72}, "Cu1": {"Vzz_1e21_V_per_m2": 6.06, "asymmetry": 0.23, "Vzz_axis": "along a", "isotope": "63Cu", "quadrupole_coupling_size_MHz": 32.3, "highest_NQR_line_MHz": 16.3}, "Cu2": {"Vzz_1e21_V_per_m2": 6.41, "asymmetry": 0.1, "Vzz_axis": "along a", "isotope": "63Cu", "quadrupole_coupling_size_MHz": 34.1, "highest_NQR_line_MHz": 17.1}, "Cu3": {"Vzz_1e21_V_per_m2": 6.5, "asymmetry": 0.16, "Vzz_axis": "along a", "isotope": "63Cu", "quadrupole_coupling_size_MHz": 34.6, "highest_NQR_line_MHz": 17.4}}}, "structure": {"cell": {"a": 3.02, "b": 25.102, "c": 4.195}, "sites": [["Hf", "4c", 0, 0.2104, 0.25], ["Zr", "4c", 0, 0.9267, 0.25], ["Cu", "4c", 0, 0.3257, 0.25], ["Cu", "4c", 0, 0.524, 0.25], ["Cu", "4c", 0, 0.6203, 0.25]], "relaxed_in": "r²SCAN", "starting_structure": "a calculated one from the Alexandria database"}, "ground_state": {"method": "r²SCAN", "program": "dft", "energy_above_hull_meV_per_atom": 61, "magnetic_order": "ferromagnetic", "kind_of_order_is_decided_in_this_method": false}, "notes_on_the_results": {"notes": ["By Löwdin's projections, Cu1's d orbitals hold 9.65 electrons, and dxy + dx²−y² − (dxz + dyz)/2 − dz² is −0.04, with z along the axis of Vzz; Cu2's d orbitals hold 9.69 electrons, and dxy + dx²−y² − (dxz + dyz)/2 − dz² is −0.02, with z along the axis of Vzz; Cu3's d orbitals hold 9.67 electrons, and dxy + dx²−y² − (dxz + dyz)/2 − dz² is −0.02, with z along the axis of Vzz. These counts move charge from anions to cations, so they compare only between sites with like neighbours, and to about 0.03 electron. A positive imbalance makes Vzz more positive, but uneven p orbitals, which aren't counted, often outweigh it.", "At Hf and Zr, a coarser mesh of k-points may change the gradient by up to a quarter, or by 0.04 × 10²¹ V/m² where it is small.", "The remaining notes are on the crystal's structure and ground state.", "The magnetic order is undecided, since the lowest states are too close to rank with confidence. DFT often gives a metal weak moments that the real one lacks, so this one's may not be real."]}, "run_times": {"this_property": ["r²SCAN single point with electric field gradients, 2 runs (10 atoms, spin-polarised): 2.2 min (1,875 k-points) and 5.5 min (2,880 k-points) on 16 vCPUs (Intel Xeon).", "r²SCAN single point (10 atoms, 720 k-points, spin-polarised): 1.7 min on 16 vCPUs (Intel Xeon).", "Together these used 2.5 vCPU-hours."]}}